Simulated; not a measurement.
{"formula": "Cr5Pt3", "space_group": "Cmmm", "property": "Bader charges", "method": {"name": "r²SCAN, with Bader's analysis of the density", "program": "our DFT code", "known_error": "In our tests on over 100 crystals, our DFT code's and VASP's mean charges of an element differed by 0.01 e in the median, and by about 0.3 e at most, in perchlorates, where our DFT code's match a calculation with all the electrons."}, "notes": ["Sites are numbered by element in the order of the structure's list, and are given only where an element's atoms differ by 0.05 e or more.", "A Bader charge is not an oxidation state: in a salt it's usually smaller, and in an alloy it also counts how the atoms share the space.", "Our own script averages the atoms' charges, and gives any maximum of the density on a bond between two like atoms of a non-metal or metalloid to those atoms.", "Electrons between the atoms, as in an electride, count as an atom's unless the density has a maximum there.", "The values leave out spin–orbit coupling.", "The remaining notes are on the crystal's structure and ground state.", "r²SCAN puts the magnetic metals Cr, Fe and Co too low in energy beside many of their compounds, so one that has been made can seem unstable, most of all where that element is among its competing phases.", "r²SCAN can give a metal moments that are too large, or that the real one lacks, and can choose the wrong order.", "r²SCAN's large moments on Cr made several metals' volumes over 5% too large in our tests."], "values": {"mean_charges_e": {"Cr": 0.76, "Pt": -1.27}, "charges_of_unlike_sites_e": {"Cr1": 0.69, "Cr2": 0.75, "Cr3": 0.82, "Pt1": -1.06, "Pt2": -1.38}, "mean_basin_volumes_Å3": {"Cr": 11.0, "Pt": 19.8}}, "structure": {"cell": {"a": 7.563, "b": 7.728, "c": 3.925}, "sites": [["Cr", "2a", 0, 0, 0], ["Cr", "4e", 0.25, 0.25, 0], ["Cr", "4j", 0, 0.2618, 0.5], ["Pt", "2b", 0.5, 0, 0], ["Pt", "4h", 0.2382, 0, 0.5]], "relaxed_in": "r²SCAN", "starting_structure": "a calculated one from the Alexandria database"}, "ground_state": {"method": "r²SCAN", "program": "our DFT code", "energy_above_hull_meV_per_atom": 23, "magnetic_order": "ferrimagnetic"}, "run_times": {"this_property": ["Our DFT code, r²SCAN single point with Bader charges (8 atoms, 800 k-points, spin-polarised): 28 s on 16 vCPUs (AMD EPYC)."]}}